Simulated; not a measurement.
{"material": "amorphous Be₀.₅Zr₀.₅O₁.₀₉N₀.₂₇ on monolayer WS₂", "family": "amorphous insulators on monolayer channels", "design": {"channel": "WS2", "host": "Zr", "guest": "Be", "share": 0.5, "nitrogen": 0.2}, "what": "one periodic stack of amorphous Be₀.₅Zr₀.₅O₁.₀₉N₀.₂₇ and monolayer WS₂, with two interfaces", "formula": "Be28W12Zr28H8N16O64S24", "method": "A stack is periodic, with one perfect trigonal prismatic sheet of 12 formula units between the two faces of a film of the insulator. The film was melted and quenched alone by the learned potential PET-MAD, with every mass set to 25 u, and four hydrogens on each face, which extra anions balance (two H₂O in an oxide). Restraints kept it within 21 Å, the anions apart, and each hydrogen on an anion near its face. That potential, with D3's dispersion, laid the sheet on the film and set the stack's height. Then r²SCAN+rVV10 relaxed its atoms for up to about eight steps at Γ, and r²SCAN at one other k-point lined up the sheet and the film's middle by the potentials at their atoms. The insulator's edges are medians over 6 cells of the glass alone, which PET-MAD quenched and r²SCAN relaxed. They are from PBE0 with 1/ε∞ of exact exchange, in one snapshot of PET-MAD's zero-point and 300 K vibrations. The sheet is cut from the 2H crystal, as r²SCAN+rVV10 relaxes that. Its edges are the free sheet's in HSE06, each moved as spin–orbit coupling moves r²SCAN's. The code is our DFT code, but for the crystal, the spin–orbit shifts and the glass's ε∞, which are VASP's.", "check_against_measurements": {"summary": "This method failed its check, against 20 barriers for holes by photoemission on MoS₂ and WS₂ of one or more layers. A change of insulator was 1.31 eV off (root mean square), where 0.5 was allowed and predicting no change gives 1.28. The values were 1.0 eV off, and the worst, one each of TiO₂ and ZnO, 2.5 eV. Three changes of channel on silica were 0.95 eV off, against 0.57. Six conduction edges by internal photoemission were from 0.4 eV too low to 1.4 eV too high. These figures are from before hydrogen was tethered to the anions in the melt. The channel's gap, which the barrier for electrons subtracts, is unchecked, as are the density, the permittivity and the bonds.", "properties": {}}, "caveats": ["The barriers rest on the dipoles of the film's faces, which the potential and the assumed amount of hydrogen set, and the standard errors leave that out. The potential feels no long-range field, and nothing keeps a film unpolarised. So a stack's barriers are for the film's middle, between faces whose own can differ by 2 eV. An insulator that is grown on a sheet may meet it quite differently, and its screening of the sheet's gap isn't included.", "A stack has a gap if r²SCAN gives it over 0.3 eV at its one k-point. The others are averaged in, and the mean is unsound if they are the majority.", "By our own rule, a cell is partly crystallised if its cations' strongest Bragg peak is over half a perfect crystal's. Glassy ones have 0.15 to 0.4 of it, and some lie between.", "The hybrid's gaps of these glasses can miss those of real films by about 2 eV either way. Silica's is 9.9 eV against a measured 8.9 (Afanas'ev and Stesmans, 2000).", "The quick quench leaves defects in some films, such as molecules of water, or silicon with under four anions."], "against_photoemission": "This very pair wasn't compared. In the check's ZrO₂ on monolayer WS₂, the barrier for holes is 0.57 eV below one group's measured value. Nitrogen moves the valence edge, and this design may miss by another amount.", "this_stack": {"electron_barrier_ev": 1.154, "hole_barrier_ev": 1.374, "r2scan_gap_at_one_k_point_ev": 2.351}, "mean_of_all_stacks": {"electron_barrier_ev": 1.713, "hole_barrier_ev": 0.813, "percent_with_a_gap": 100.0}, "partly_crystallised": false, "strongest_bragg_peak_of_the_cations": 0.185, "closest_pair_across_without_hydrogen": {"atoms": "S–O", "angstrom": 3.03}, "hydrogens_on_no_anion": 0, "oxygens_with_two_or_more_hydrogens": 0, "quench_ps": 15.0, "structure_from_learned_potential": {"lattice_angstrom": [[10.97, 0.0, 0.0], [-5.485, 9.5, 0.0], [0.0, 0.0, 25.198]], "sites_fractional": [["W", 0.2031, 0.6623, 0.0591], ["S", 0.8711, 0.3293, 0.9975], ["S", 0.8713, 0.3296, 0.1218], ["W", 0.3699, 0.9961, 0.059], ["S", 0.0364, 0.6623, 0.9974], ["S", 0.0375, 0.6627, 0.1217], ["W", 0.2036, 0.1617, 0.0599], ["S", 0.8701, 0.8296, 0.9976], ["S", 0.8706, 0.8294, 0.1215], ["W", 0.3711, 0.4961, 0.0598], ["S", 0.0375, 0.1625, 0.9978], ["S", 0.0372, 0.1628, 0.1215], ["W", 0.5367, 0.8291, 0.0594], ["S", 0.2042, 0.495, 0.9975], ["S", 0.2044, 0.4966, 0.1211], ["W", 0.5392, 0.3291, 0.0595], ["S", 0.2029, 0.9962, 0.9973], ["S", 0.2036, 0.9959, 0.1217], ["W", 0.7039, 0.6626, 0.0596], ["S", 0.3718, 0.3284, 0.999], ["S", 0.3726, 0.329, 0.1208], ["W", 0.8706, 0.9957, 0.0597], ["S", 0.5368, 0.6622, 0.9976], ["S", 0.5367, 0.6627, 0.1217], ["W", 0.704, 0.163, 0.0596], ["S", 0.3704, 0.8291, 0.9971], ["S", 0.3688, 0.8296, 0.1203], ["W", 0.8706, 0.4959, 0.0597], ["S", 0.5377, 0.1625, 0.9972], ["S", 0.5366, 0.1617, 0.1215], ["W", 0.0368, 0.8288, 0.0595], ["S", 0.7044, 0.4964, 0.9975], ["S", 0.7041, 0.4963, 0.1218], ["W", 0.0372, 0.3292, 0.0596], ["S", 0.7044, 0.9961, 0.9979], ["S", 0.7038, 0.9962, 0.1217], ["Zr", 0.7761, 0.0225, 0.681], ["N", 0.0649, 0.811, 0.4901], ["O", 0.0283, 0.6476, 0.8102], ["O", 0.0789, 0.8304, 0.3135], ["O", 0.4995, 0.4321, 0.4969], ["O", 0.541, 0.0135, 0.4251], ["O", 0.5225, 0.6979, 0.7752], ["Zr", 0.0685, 0.2268, 0.6158], ["O", 0.6588, 0.3732, 0.5577], ["O", 0.085, 0.1233, 0.8019], ["Zr", 0.6976, 0.7088, 0.7386], ["O", 0.2601, 0.3413, 0.6458], ["O", 0.1025, 0.5084, 0.243], ["Be", 0.9187, 0.3546, 0.6937], ["O", 0.9909, 0.5128, 0.7142], ["O", 0.8456, 0.3611, 0.2887], ["O", 0.1633, 0.7752, 0.6717], ["O", 0.4405, 0.1556, 0.3758], ["O", 0.6221, 0.7075, 0.4865], ["O", 0.7111, 0.2495, 0.3691], ["O", 0.5299, 0.0995, 0.5178], ["Be", 0.9904, 0.4952, 0.2818], ["O", 0.1463, 0.0154, 0.3795], ["O", 0.8012, 0.3541, 0.8163], ["Zr", 0.4886, 0.8694, 0.7677], ["Zr", 0.3848, 0.8974, 0.6479], ["Be", 0.3968, 0.9067, 0.2662], ["O", 0.8703, 0.89, 0.3414], ["Zr", 0.723, 0.6453, 0.3556], ["Be", 0.1396, 0.5995, 0.8176], ["Be", 0.7831, 0.8816, 0.2846], ["O", 0.3979, 0.5506, 0.5549], ["Be", 0.6931, 0.8583, 0.5168], ["Zr", 0.1496, 0.7823, 0.752], ["Zr", 0.2885, 0.9503, 0.3543], ["O", 0.5334, 0.5616, 0.392], ["Zr", 0.0752, 0.9826, 0.5218], ["Be", 0.315, 0.0711, 0.7399], ["N", 0.2881, 0.3412, 0.8872], ["O", 0.8798, 0.9779, 0.237], ["Zr", 0.4496, 0.1756, 0.5715], ["Be", 0.1946, 0.811, 0.4632], ["O", 0.7337, 0.0046, 0.4888], ["O", 0.9263, 0.7195, 0.3919], ["N", 0.6611, 0.6301, 0.5779], ["Be", 0.1591, 0.1328, 0.4144], ["Zr", 0.2015, 0.4189, 0.2702], ["O", 0.7216, 0.42, 0.7012], ["O", 0.7046, 0.9603, 0.3092], ["Zr", 0.5153, 0.7745, 0.3197], ["O", 0.8931, 0.5556, 0.6087], ["Zr", 0.2791, 0.3166, 0.4962], ["N", 0.6598, 0.4536, 0.3326], ["O", 0.0108, 0.3715, 0.6433], ["O", 0.1407, 0.0738, 0.2559], ["Be", 0.7301, 0.3597, 0.3248], ["Be", 0.9201, 0.3415, 0.8404], ["Be", 0.6435, 0.4524, 0.5067], ["N", 0.4096, 0.983, 0.7237], ["O", 0.3165, 0.5796, 0.3306], ["O", 0.1928, 0.9649, 0.7796], ["Be", 0.784, 0.7933, 0.5939], ["N", 0.4348, 0.7942, 0.2367], ["O", 0.6069, 0.0231, 0.8162], ["N", 0.6544, 0.709, 0.2853], ["Zr", 0.8963, 0.26, 0.3496], ["O", 0.7017, 0.5758, 0.7882], ["O", 0.0391, 0.5631, 0.3378], ["O", 0.4395, 0.2333, 0.7448], ["O", 0.0717, 0.0368, 0.6024], ["O", 0.3479, 0.6123, 0.4519], ["Zr", 0.6761, 0.4883, 0.6301], ["N", 0.2885, 0.1587, 0.5279], ["O", 0.9311, 0.2107, 0.8543], ["Be", 0.0162, 0.0994, 0.2625], ["O", 0.3047, 0.9714, 0.2664], ["O", 0.7803, 0.2086, 0.7081], ["O", 0.8431, 0.0979, 0.6053], ["Zr", 0.8394, 0.5142, 0.7722], ["O", 0.0287, 0.2303, 0.2958], ["Be", 0.5703, 0.1407, 0.3909], ["Be", 0.7549, 0.6934, 0.5166], ["N", 0.0284, 0.3651, 0.4138], ["Zr", 0.3829, 0.3627, 0.7052], ["O", 0.5856, 0.855, 0.5648], ["O", 0.9343, 0.7723, 0.7354], ["O", 0.6178, 0.8253, 0.3972], ["Zr", 0.5843, 0.2015, 0.6984], ["Be", 0.4608, 0.9805, 0.4774], ["N", 0.0611, 0.1108, 0.4647], ["Zr", 0.4521, 0.35, 0.3619], ["O", 0.8205, 0.0849, 0.3986], ["Be", 0.9325, 0.7039, 0.4548], ["Zr", 0.0234, 0.993, 0.7427], ["O", 0.9869, 0.1219, 0.6913], ["N", 0.285, 0.6994, 0.7833], ["N", 0.5519, 0.557, 0.6813], ["O", 0.439, 0.9081, 0.3251], ["N", 0.5723, 0.0945, 0.6261], ["O", 0.0836, 0.4528, 0.8393], ["O", 0.2933, 0.9988, 0.6091], ["N", 0.7984, 0.5767, 0.488], ["O", 0.8359, 0.2774, 0.5222], ["N", 0.1982, 0.7663, 0.4008], ["Be", 0.155, 0.9455, 0.2679], ["O", 0.0983, 0.5664, 0.5476], ["Be", 0.6638, 0.9783, 0.4295], ["Be", 0.2625, 0.2271, 0.2496], ["O", 0.2069, 0.0778, 0.6946], ["O", 0.2931, 0.4325, 0.7651], ["Zr", 0.9432, 0.2033, 0.4703], ["O", 0.4944, 0.295, 0.6427], ["N", 0.3175, 0.6909, 0.6174], ["O", 0.7533, 0.8272, 0.6494], ["O", 0.1023, 0.2985, 0.5377], ["O", 0.2887, 0.2871, 0.4161], ["Zr", 0.6845, 0.0838, 0.5602], ["O", 0.7973, 0.9254, 0.7495], ["Be", 0.0494, 0.7024, 0.3593], ["Zr", 0.1947, 0.5721, 0.3931], ["O", 0.3323, 0.843, 0.4969], ["O", 0.236, 0.3252, 0.2135], ["Zr", 0.1543, 0.3113, 0.828], ["Be", 0.3597, 0.5962, 0.7754], ["Be", 0.5259, 0.6718, 0.4336], ["Zr", 0.3073, 0.6656, 0.5329], ["O", 0.5475, 0.8534, 0.6863], ["Zr", 0.0926, 0.5854, 0.6365], ["Be", 0.7732, 0.9485, 0.3633], ["O", 0.8434, 0.8577, 0.538], ["Be", 0.5341, 0.574, 0.5273], ["Be", 0.0053, 0.8844, 0.3586], ["O", 0.3407, 0.3198, 0.2988], ["Zr", 0.5192, 0.6861, 0.6251], ["Zr", 0.8845, 0.4816, 0.5346], ["Be", 0.1845, 0.0302, 0.6364], ["H", 0.6266, 0.6403, 0.2546], ["H", 0.8255, 0.0038, 0.2145], ["H", 0.5125, 0.8313, 0.2091], ["H", 0.3485, 0.7174, 0.2177], ["H", 0.331, 0.28, 0.8947], ["H", 0.3346, 0.427, 0.9108], ["H", 0.8614, 0.1151, 0.8467], ["H", 0.6525, 0.1231, 0.823]]}, "structure_after_r2scan": {"lattice_angstrom": [[10.97, 0.0, 0.0], [-5.485, 9.5, 0.0], [0.0, 0.0, 25.198]], "sites_fractional": [["W", 0.242, 0.6625, 0.0528], ["S", 0.9095, 0.3302, 0.9914], ["S", 0.9094, 0.3294, 0.116], ["W", 0.4094, 0.9971, 0.0529], ["S", 0.075, 0.6625, 0.9909], ["S", 0.0768, 0.6635, 0.1158], ["W", 0.2422, 0.1628, 0.054], ["S", 0.9088, 0.8291, 0.9912], ["S", 0.9097, 0.8296, 0.1158], ["W", 0.4091, 0.4959, 0.0539], ["S", 0.0761, 0.1627, 0.9913], ["S", 0.0748, 0.1622, 0.116], ["W", 0.5758, 0.8293, 0.0529], ["S", 0.2425, 0.4955, 0.9911], ["S", 0.2424, 0.4972, 0.1156], ["W", 0.5771, 0.3296, 0.0542], ["S", 0.2421, 0.997, 0.9911], ["S", 0.2427, 0.9958, 0.1158], ["W", 0.7426, 0.6627, 0.0537], ["S", 0.4109, 0.329, 0.9927], ["S", 0.41, 0.3294, 0.1162], ["W", 0.9094, 0.9961, 0.0534], ["S", 0.5757, 0.6618, 0.9912], ["S", 0.5757, 0.6633, 0.1159], ["W", 0.7428, 0.1631, 0.0534], ["S", 0.4091, 0.8298, 0.9905], ["S", 0.4086, 0.8299, 0.1141], ["W", 0.9096, 0.4965, 0.0538], ["S", 0.5768, 0.1641, 0.9911], ["S", 0.5758, 0.1618, 0.116], ["W", 0.0759, 0.8295, 0.0533], ["S", 0.7428, 0.4961, 0.9916], ["S", 0.7435, 0.4969, 0.1164], ["W", 0.0759, 0.3293, 0.0536], ["S", 0.7431, 0.9967, 0.991], ["S", 0.7419, 0.9958, 0.1155], ["Zr", 0.764, 0.0239, 0.6819], ["N", 0.0546, 0.8131, 0.4912], ["O", 0.0218, 0.653, 0.8112], ["O", 0.0701, 0.8329, 0.3149], ["O", 0.4877, 0.4296, 0.5007], ["O", 0.5324, 0.0102, 0.4285], ["O", 0.5131, 0.7012, 0.7773], ["Zr", 0.0578, 0.2288, 0.6166], ["O", 0.6499, 0.374, 0.5599], ["O", 0.0684, 0.1328, 0.8019], ["Zr", 0.6869, 0.7108, 0.7407], ["O", 0.2485, 0.3459, 0.6474], ["O", 0.1005, 0.5027, 0.2435], ["Be", 0.9072, 0.355, 0.6954], ["O", 0.9811, 0.5125, 0.7164], ["O", 0.8449, 0.3626, 0.2911], ["O", 0.1518, 0.7766, 0.6731], ["O", 0.4295, 0.1521, 0.3815], ["O", 0.6081, 0.7061, 0.4893], ["O", 0.6955, 0.2337, 0.3656], ["O", 0.516, 0.0986, 0.5201], ["Be", 0.9906, 0.4953, 0.2826], ["O", 0.1345, 0.0159, 0.3815], ["O", 0.7971, 0.3593, 0.8199], ["Zr", 0.4783, 0.8727, 0.7689], ["Zr", 0.3734, 0.8986, 0.6491], ["Be", 0.393, 0.9141, 0.2699], ["O", 0.8579, 0.8843, 0.3431], ["Zr", 0.7126, 0.6396, 0.3571], ["Be", 0.1315, 0.6038, 0.8176], ["Be", 0.7714, 0.8765, 0.2861], ["O", 0.3853, 0.5497, 0.5573], ["Be", 0.6802, 0.8576, 0.5199], ["Zr", 0.1418, 0.7903, 0.7531], ["Zr", 0.2766, 0.9504, 0.357], ["O", 0.5274, 0.5557, 0.3958], ["Zr", 0.0614, 0.9821, 0.524], ["Be", 0.3044, 0.0757, 0.7421], ["N", 0.2984, 0.3411, 0.8835], ["O", 0.8684, 0.9671, 0.2375], ["Zr", 0.4379, 0.1785, 0.5731], ["Be", 0.1842, 0.8104, 0.4651], ["O", 0.723, 0.0029, 0.4914], ["O", 0.9163, 0.716, 0.393], ["N", 0.6489, 0.6298, 0.5801], ["Be", 0.1475, 0.1335, 0.4159], ["Zr", 0.1994, 0.4133, 0.2704], ["O", 0.7121, 0.4211, 0.7035], ["O", 0.6989, 0.9617, 0.311], ["Zr", 0.5038, 0.7755, 0.3211], ["O", 0.8831, 0.559, 0.6107], ["Zr", 0.267, 0.3182, 0.4979], ["N", 0.6515, 0.4482, 0.3343], ["O", 0.9963, 0.3706, 0.6444], ["O", 0.1338, 0.0713, 0.2527], ["Be", 0.7239, 0.355, 0.3259], ["Be", 0.9159, 0.3473, 0.8451], ["Be", 0.6328, 0.4516, 0.5089], ["N", 0.3934, 0.983, 0.7254], ["O", 0.3113, 0.578, 0.3319], ["O", 0.1788, 0.9716, 0.7812], ["Be", 0.7718, 0.7926, 0.5966], ["N", 0.4174, 0.7937, 0.24], ["O", 0.5971, 0.0299, 0.8159], ["N", 0.6404, 0.7062, 0.2875], ["Zr", 0.8786, 0.2373, 0.3456], ["O", 0.6968, 0.5812, 0.7903], ["O", 0.0434, 0.5757, 0.3355], ["O", 0.4305, 0.236, 0.7476], ["O", 0.0595, 0.0367, 0.605], ["O", 0.3334, 0.6058, 0.453], ["Zr", 0.6661, 0.4894, 0.6326], ["N", 0.2735, 0.1603, 0.5314], ["O", 0.928, 0.22, 0.8642], ["Be", 0.0077, 0.0922, 0.2602], ["O", 0.2997, 0.9769, 0.2699], ["O", 0.7696, 0.2101, 0.7102], ["O", 0.832, 0.099, 0.6062], ["Zr", 0.8323, 0.5163, 0.7747], ["O", 0.0201, 0.2227, 0.292], ["Be", 0.5585, 0.1315, 0.3916], ["Be", 0.7427, 0.6936, 0.5184], ["N", 0.0137, 0.3564, 0.4081], ["Zr", 0.3686, 0.3609, 0.7073], ["O", 0.575, 0.8567, 0.5677], ["O", 0.9274, 0.7783, 0.736], ["O", 0.6052, 0.8203, 0.3988], ["Zr", 0.5734, 0.2029, 0.7011], ["Be", 0.4491, 0.9797, 0.4798], ["N", 0.05, 0.1122, 0.4668], ["Zr", 0.4424, 0.3446, 0.365], ["O", 0.8069, 0.076, 0.4011], ["Be", 0.9223, 0.7042, 0.4558], ["Zr", 0.0124, 0.9982, 0.744], ["O", 0.9743, 0.1234, 0.6917], ["N", 0.2756, 0.7027, 0.7833], ["N", 0.5404, 0.5569, 0.6838], ["O", 0.4363, 0.9161, 0.3287], ["N", 0.5627, 0.0957, 0.6286], ["O", 0.0788, 0.4591, 0.8407], ["O", 0.2832, 0.0027, 0.6116], ["N", 0.7872, 0.5782, 0.4898], ["O", 0.8252, 0.2787, 0.5219], ["N", 0.1887, 0.7664, 0.4028], ["Be", 0.1485, 0.9456, 0.2688], ["O", 0.0864, 0.5661, 0.5489], ["Be", 0.6532, 0.9739, 0.4323], ["Be", 0.2611, 0.2237, 0.2497], ["O", 0.2005, 0.0887, 0.6963], ["O", 0.2837, 0.4371, 0.7668], ["Zr", 0.9312, 0.204, 0.4697], ["O", 0.4845, 0.297, 0.6451], ["N", 0.3048, 0.6907, 0.6188], ["O", 0.7401, 0.8264, 0.6518], ["O", 0.0908, 0.3015, 0.5384], ["O", 0.2781, 0.2869, 0.4181], ["Zr", 0.6741, 0.0859, 0.5616], ["O", 0.7865, 0.9276, 0.7506], ["Be", 0.0419, 0.7046, 0.3596], ["Zr", 0.1822, 0.5682, 0.3924], ["O", 0.3207, 0.8418, 0.4991], ["O", 0.2482, 0.331, 0.2134], ["Zr", 0.1484, 0.3174, 0.8312], ["Be", 0.3504, 0.6002, 0.7762], ["Be", 0.5154, 0.6671, 0.4355], ["Zr", 0.2936, 0.6627, 0.5342], ["O", 0.5333, 0.8536, 0.6879], ["Zr", 0.0803, 0.5853, 0.6386], ["Be", 0.7599, 0.94, 0.3659], ["O", 0.8305, 0.8567, 0.5404], ["Be", 0.5218, 0.5724, 0.5302], ["Be", 0.995, 0.8838, 0.3599], ["O", 0.3285, 0.3077, 0.302], ["Zr", 0.5057, 0.6843, 0.627], ["Zr", 0.8736, 0.4833, 0.5364], ["Be", 0.1747, 0.0343, 0.6386], ["H", 0.6092, 0.6368, 0.2569], ["H", 0.8165, 0.991, 0.2128], ["H", 0.4844, 0.8212, 0.2088], ["H", 0.3226, 0.7152, 0.2263], ["H", 0.3332, 0.2713, 0.8857], ["H", 0.3715, 0.4322, 0.9006], ["H", 0.8578, 0.1238, 0.8575], ["H", 0.6419, 0.1285, 0.8251]]}, "definitions": "The barrier for holes is the channel's valence edge less the insulator's, and that for electrons is the insulator's conduction edge less the channel's. By our own rule, the glass's valence edge passes over one filled level for every 20 anions, which in oxides usually puts it 0.2 to 0.7 eV under the highest, and with nitrogen can put it further. Its conduction edge passes over up to as many empty levels that are spread over fewer than ten atoms.", "run_times": ["r²SCAN and HSE06 on the channel in our DFT code, 2 runs (3 to 12 atoms): 22 to 28 s each on 16 vCPUs (AMD EPYC, Intel Xeon).", "melt, quench and vibrations of the glass with PET-MAD, 6 runs (118 atoms): 1,727 to 2,788 s each on 4 vCPUs (AMD EPYC).", "r²SCAN relaxation of the glass in our DFT code, 6 runs (118 atoms): 115 to 285 s each on 16 vCPUs (AMD EPYC, Intel Xeon).", "levels of the glass in our DFT code, once with HSE06 and twice with dielectric-dependent PBE0, 6 runs (118 atoms): 166 to 316 s each on 16 vCPUs (AMD EPYC, Intel Xeon).", "melt and quench of the film with PET-MAD, 16 runs (144 atoms): 1,504 to 3,617 s each on 4 vCPUs (AMD EPYC, Intel Xeon).", "relaxation of the sheet on the film with PET-MAD and D3, 16 runs (180 atoms): 311 to 709 s each on 4 vCPUs (AMD EPYC, Intel Xeon).", "r²SCAN+rVV10 relaxation of the stack in our DFT code, 16 runs (180 atoms): 58 to 144 s each on 16 vCPUs (AMD EPYC, Intel Xeon)."]}